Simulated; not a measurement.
{"formula": "CdCr2Se4", "space_group": "Fd-3m", "property": "formation and cohesive energy", "units": {"formation energy": "eV per atom", "cohesive energy": "eV per atom"}, "notes": ["The measured volume is a single paper's, mostly at room temperature, and other papers' can differ from it by 1 or 2%.", "These energies are for 0 K, without zero-point motion, and without spin–orbit coupling unless their method names it.", "The starting structure is a measured one from the Crystallography Open Database, with 14 atoms in the primitive cell.", "The ground states with a U are in PBE+U (U = 2.8 eV on Cr).", "Each ground state has the lowest of a few collinear magnetic orders, which needn't be the real crystal's.", "A method without structure_from relaxed the crystal itself. Its time sums all of its runs on this crystal, with any search of magnetic orders. A method with structure_from starts from that ground state, whose runs its time leaves out, and so does one with relaxed_again_from, which then relaxes the crystal by its own method. Runs on elements and free atoms, which many crystals share, are mostly left out too. Machines differ, so like runs' times can differ severalfold. K-points are counted before symmetry."], "caution": "Some of these results are doubtful; see the notes after them.", "calculated": {"the local density approximation": [{"method": "LDA", "program": "our DFT code", "notes": ["The ground state's runs didn't search the filling of the open d or f shell, so a state of lower energy, perhaps with a gap, may have been missed.", "Its PAW files were made for PBE, and in tests two programs' LDA formation energies typically differed by 0.01 eV per atom, and by 0.02 in oxides."], "values": {"formation energy": -0.422}, "volume_above_measured_percent": -5.1, "magnetic_order": "ferromagnetic", "vCPU_hours": 2.1, "longest_run": "Our DFT code, LDA single point (28 atoms, 64 k-points, spin-polarised, light settings): 4.1 min on 4 vCPUs (Intel Xeon)"}], "GGAs": [{"method": "AM05", "program": "VASP 6.6.1", "values": {"formation energy": -0.472}, "volume_above_measured_percent": -1.1, "magnetic_order": "ferromagnetic"}, {"method": "BLYP", "program": "our DFT code", "values": {"formation energy": -0.595}, "volume_above_measured_percent": 9.5, "magnetic_order": "ferromagnetic", "vCPU_hours": 1.4, "longest_run": "Our DFT code, BLYP single point (28 atoms, 32 k-points, spin-polarised, light settings): 4.8 min on 4 vCPUs (Intel Xeon)"}, {"method": "PBE", "program": "VASP 6.6.1", "values": {"formation energy": -0.563}, "volume_above_measured_percent": 3.5, "magnetic_order": "ferromagnetic"}, {"method": "PBE", "program": "our DFT code", "values": {"formation energy": -0.564}, "volume_above_measured_percent": 3.3, "magnetic_order": "ferromagnetic", "vCPU_hours": 1.1, "longest_run": "Our DFT code, PBE single point (28 atoms, 32 k-points, spin-polarised, light settings): 1.7 min on 4 vCPUs (AMD EPYC)"}, {"method": "PBEsol", "program": "our DFT code", "values": {"formation energy": -0.505}, "volume_above_measured_percent": -1.8, "magnetic_order": "ferromagnetic", "vCPU_hours": 2.0, "longest_run": "Our DFT code, PBEsol relaxation (28 atoms, 32 k-points, spin-polarised, 4 steps): 2.4 min on 16 vCPUs (Intel Xeon)"}, {"method": "PBEsol", "program": "VASP 6.6.1", "values": {"formation energy": -0.503}, "volume_above_measured_percent": -1.5, "magnetic_order": "ferromagnetic"}, {"method": "revPBE", "program": "our DFT code", "values": {"formation energy": -0.551}, "volume_above_measured_percent": 6.1, "magnetic_order": "ferromagnetic", "vCPU_hours": 3.0, "longest_run": "Our DFT code, revPBE relaxation (28 atoms, 64 k-points, spin-polarised, 4 steps): 7.0 min on 16 vCPUs (Intel Xeon)"}, {"method": "RPBE", "program": "our DFT code", "values": {"formation energy": -0.55}, "volume_above_measured_percent": 7.2, "magnetic_order": "ferromagnetic", "vCPU_hours": 3.8, "longest_run": "Our DFT code, RPBE relaxation (28 atoms, 64 k-points, spin-polarised, 5 steps): 8.6 min on 16 vCPUs (Intel Xeon)"}], "GGAs with dispersion forces": [{"method": "BEEF-vdW", "program": "VASP 6.6.1", "values": {"formation energy": -0.592}, "volume_above_measured_percent": 6.2, "magnetic_order": "ferromagnetic"}, {"method": "optB86b-vdW", "program": "VASP 6.6.1", "values": {"formation energy": -0.531}, "volume_above_measured_percent": 1.1, "magnetic_order": "ferromagnetic"}, {"method": "optB88-vdW", "program": "VASP 6.6.1", "values": {"formation energy": -0.573}, "volume_above_measured_percent": 3.0, "magnetic_order": "ferromagnetic"}, {"method": "PBE+D3", "program": "our DFT code", "caution": "Some of these results are doubtful; see the notes after them.", "values": {"formation energy": -0.589}, "volume_above_measured_percent": -1.1, "magnetic_order": "ferromagnetic", "vCPU_hours": 0.76, "longest_run": "Our DFT code, PBE+D3 single point (28 atoms, 64 k-points, spin-polarised): 55 s on 16 vCPUs (AMD EPYC)"}, {"method": "rev-vdW-DF2", "program": "VASP 6.6.1", "values": {"formation energy": -0.529}, "volume_above_measured_percent": 1.3, "magnetic_order": "ferromagnetic"}, {"method": "revPBE+D3", "program": "our DFT code", "caution": "Some of these results are doubtful; see the notes after them.", "values": {"formation energy": -0.642}, "volume_above_measured_percent": -2.8, "magnetic_order": "ferromagnetic", "vCPU_hours": 1.5, "longest_run": "Our DFT code, revPBE+D3 relaxation (28 atoms, 32 k-points, spin-polarised, 4 steps): 2.5 min on 16 vCPUs (Intel Xeon)"}, {"method": "rVV10", "program": "VASP 6.6.1", "values": {"formation energy": -0.504}, "volume_above_measured_percent": 5.3, "magnetic_order": "ferromagnetic"}, {"method": "vdW-DF-cx", "program": "VASP 6.6.1", "values": {"formation energy": -0.511}, "volume_above_measured_percent": -0.3, "magnetic_order": "ferromagnetic"}, {"method": "vdW-DF2", "program": "VASP 6.6.1", "values": {"formation energy": -0.586}, "volume_above_measured_percent": 12.5, "magnetic_order": "ferromagnetic"}, {"method": "vdW-DF3-opt2", "program": "VASP 6.6.1", "values": {"formation energy": -0.52}, "volume_above_measured_percent": 0.7, "magnetic_order": "ferromagnetic"}], "meta-GGAs": [{"method": "LAK", "program": "VASP 6.6.1", "values": {"formation energy": -0.84}, "volume_above_measured_percent": 6.8, "magnetic_order": "ferromagnetic"}, {"method": "MS2", "program": "VASP 6.6.1", "values": {"formation energy": -0.741}, "volume_above_measured_percent": 0.8, "magnetic_order": "ferromagnetic"}, {"method": "OFR2", "program": "VASP 6.6.1", "notes": ["In our tests this functional took one or more elements, which it isn't run on, to energies that seem too low by over 0.1 eV per atom. A compound could do the same."], "values": {"formation energy": -0.687}, "volume_above_measured_percent": -0.9, "magnetic_order": "ferromagnetic"}, {"method": "revTPSS", "program": "VASP 6.6.1", "notes": ["In our tests this functional took one or more elements, which it isn't run on, to energies that seem too low by over 0.1 eV per atom. A compound could do the same."], "values": {"formation energy": -0.58}, "volume_above_measured_percent": 0.9, "magnetic_order": "ferromagnetic"}, {"method": "r²SCAN", "program": "our DFT code", "values": {"formation energy": -0.84, "cohesive energy": 3.43}, "volume_above_measured_percent": 2.0, "magnetic_order": "ferromagnetic", "vCPU_hours": 5.4, "longest_run": "Our DFT code, r²SCAN relaxation (28 atoms, 64 k-points, spin-polarised, 5 steps): 11 min on 16 vCPUs (Intel Xeon)"}, {"method": "r²SCAN", "program": "VASP 6.6.1", "values": {"formation energy": -0.845, "cohesive energy": 3.44}, "volume_above_measured_percent": 1.8, "magnetic_order": "ferromagnetic"}, {"method": "r²SCAN+D3", "program": "our DFT code", "caution": "Some of these results are doubtful; see the notes after them.", "values": {"formation energy": -0.862}, "volume_above_measured_percent": 0.1, "magnetic_order": "ferromagnetic", "vCPU_hours": 2.1, "longest_run": "Our DFT code, r²SCAN+D3 single point (28 atoms, 32 k-points, spin-polarised, light settings): 3.2 min on 4 vCPUs (Intel Xeon)"}, {"method": "r²SCAN+D4", "program": "our DFT code", "values": {"formation energy": -0.856}, "volume_above_measured_percent": 0.7, "magnetic_order": "ferromagnetic", "vCPU_hours": 3.0, "longest_run": "Our DFT code, r²SCAN+D4 relaxation (28 atoms, 64 k-points, spin-polarised, 4 steps): 5.9 min on 16 vCPUs (Intel Xeon)"}, {"method": "r²SCAN+rVV10", "program": "our DFT code", "values": {"formation energy": -0.829, "cohesive energy": 3.63}, "volume_above_measured_percent": 0.6, "magnetic_order": "ferromagnetic", "vCPU_hours": 3.4, "longest_run": "Our DFT code, r²SCAN+rVV10 relaxation (28 atoms, 64 k-points, spin-polarised, 4 steps): 7.7 min on 16 vCPUs (Intel Xeon)"}, {"method": "SCAN", "program": "VASP 6.6.1", "values": {"formation energy": -0.81}, "volume_above_measured_percent": 1.1, "magnetic_order": "ferromagnetic"}], "functionals with a Hubbard U": [{"method": "PBE+U", "program": "our DFT code", "is_fitted_to_such_measurements": true, "notes": ["The reference energies of O₂, F₂, Cl₂ and each metal with a U, and most values of U, were fitted to measured formation enthalpies, which may have included this crystal's."], "values": {"formation energy": -0.634}, "volume_above_measured_percent": 5.9, "magnetic_order": "ferromagnetic", "vCPU_hours": 1.7, "longest_run": "Our DFT code, PBE+U single point (28 atoms, 32 k-points, spin-polarised, light settings): 2.6 min on 4 vCPUs (Intel Xeon)"}], "hybrid functionals": [{"method": "B3LYP", "program": "our DFT code", "values": {"formation energy": -0.862}, "volume_above_measured_percent": 6.7, "magnetic_order": "ferromagnetic", "vCPU_hours": 25, "longest_run": "Our DFT code, B3LYP relaxation (28 atoms, 16 k-points, spin-polarised, 5 steps): 15 min on 32 vCPUs (Intel Xeon)"}, {"method": "HSE06", "program": "our DFT code", "values": {"formation energy": -0.862}, "volume_above_measured_percent": 2.0, "magnetic_order": "ferromagnetic", "vCPU_hours": 32, "longest_run": "Our DFT code, HSE06 relaxation (28 atoms, 16 k-points, spin-polarised, 4 steps): 24 min on 32 vCPUs (Intel Xeon)"}, {"method": "HSE06+D3", "program": "our DFT code", "caution": "Some of these results are doubtful; see the notes after them.", "values": {"formation energy": -0.937}, "volume_above_measured_percent": -2.9, "magnetic_order": "ferromagnetic", "vCPU_hours": 30, "longest_run": "Our DFT code, HSE06+D3 relaxation (28 atoms, 16 k-points, spin-polarised, 5 steps): 22 min on 32 vCPUs (Intel Xeon)"}, {"method": "HSEsol", "program": "our DFT code", "values": {"formation energy": -0.866}, "volume_above_measured_percent": -1.3, "magnetic_order": "ferromagnetic", "vCPU_hours": 28, "longest_run": "Our DFT code, HSEsol relaxation (28 atoms, 16 k-points, spin-polarised, 4 steps): 24 min on 32 vCPUs (Intel Xeon)"}, {"method": "PBE0", "program": "our DFT code", "values": {"formation energy": -0.866}, "volume_above_measured_percent": 1.8, "magnetic_order": "ferromagnetic", "vCPU_hours": 24, "longest_run": "Our DFT code, PBE0 relaxation (28 atoms, 16 k-points, spin-polarised, 4 steps): 14 min on 32 vCPUs (AMD EPYC)"}, {"method": "r²SCAN0", "program": "our DFT code", "values": {"formation energy": -0.985}, "volume_above_measured_percent": 1.3, "magnetic_order": "ferromagnetic", "vCPU_hours": 23, "longest_run": "Our DFT code, r²SCAN0 relaxation (28 atoms, 16 k-points, spin-polarised, 4 steps): 12 min on 32 vCPUs (AMD EPYC)"}, {"method": "r²SCANh", "program": "our DFT code", "values": {"formation energy": -0.912}, "volume_above_measured_percent": 1.7, "magnetic_order": "ferromagnetic", "vCPU_hours": 20, "longest_run": "Our DFT code, r²SCAN relaxation (28 atoms, 64 k-points, spin-polarised, 5 steps): 11 min on 16 vCPUs (Intel Xeon)"}]}, "without_a_value": [{"methods": ["r²SCAN in ABINIT"], "why": "Our set-up doesn't run it."}, {"methods": ["r²SCAN-L in VASP"], "why": "It gave no result. The electrons settled in another state when the bands were calculated."}], "notes_on_the_results": {"notes_on_several_methods": [{"methods": ["PBE+D3", "revPBE+D3", "r²SCAN+D3", "HSE06+D3"], "note": "D3's coefficients change steeply with this crystal's size, which may have given it a false cell, energy, modulus or magnetic order."}]}}